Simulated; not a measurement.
{"formula": "Y3Mg2AgAu3", "space_group": "Amm2", "property": "optical response and colour of a metal", "method": {"name": "r²SCAN", "program": "dft", "known_error": "In our tests on 21 metals, its reflectance near 633 nm missed the measured one by 4 percentage points in the median, but by 19 to 28 in copper, TiN and AuAl₂, and in an earlier test by 38 in VN."}, "notes": ["The spectrum is that of independent particles, without local fields or spin–orbit coupling. The free electrons' damping isn't calculated, but taken as 0.1 eV. The transitions between bands are smeared by 0.1 eV, and their lifetimes, which would smooth peaks and dips, are left out.", "A reflectance is a flat surface's at normal incidence, and the colour is that of its mirror reflection in daylight. They and ε are means over polarisations. The film is free-standing and has that mean ε, and the sunlight is AM1.5G. The sphere is far smaller than the wavelength, and a value for a range is a mean over photon energy. The dip is the lowest clear local minimum from 390 to 750 nm, and its place is only rough.", "r²SCAN puts the filled d bands of Au too high, so any transitions from them begin too low, in a true metal by some tenths of an eV.", "The lowest plasmon is taken as the first energy at which ε₁ rises through zero with an ε₂ under 2, or under 5 if that zero is sharp. The strongest peak of energy loss can lie far higher. Over 8 eV ε₁ often grazes zero, so the plasmon can be many eV wide, and another zero could have counted. Its energy hasn't been tested against measurement."], "values": {"unscreened_plasma_energy_of_free_electrons_eV": 4.04, "least_unscreened_plasma_energy_over_polarisations_eV": 3.51, "polarisation_of_plasmon_and_onset": "along a", "lowest_plasmon_eV": 11.74, "interband_onset_eV": null, "reflectance_percent": {"450 nm": 58, "550 nm": 62, "633 nm": 59, "650 nm": 58}, "permittivity_at_633_nm": {"ε1": -5.5, "ε2": 19}, "dip_in_reflectance": {"wavelength_nm": 720, "reflectance_percent": 57}, "interband_ε2": {"0.5 eV": 89, "0.75 eV": 48, "1 eV": 33, "1.25 eV": 22, "1.5 eV": 15, "2 eV": 18, "3 eV": 6.7, "5 eV": 6.0}, "plasmonic_quality_−ε1/ε2_at_633_nm": 0.29, "colour_CIELAB": {"L*": 83, "a*": -3, "b*": 4, "C*": 5}, "sunlight_absorbed_by_an_opaque_piece_percent": 35, "daylight_through_a_10_nm_film_percent": 28, "width_of_hyperbolic_range_eV": 0.0, "absorption_of_a_small_sphere_in_water_um2_per_um3": {"400 to 700 nm": 26, "700 to 1350 nm": 6.2}, "mean_interband_ε2_from_800_to_2500_nm": 37}, "structure": {"cell": {"a": 3.999, "b": 13.062, "c": 7.646}, "sites": [["Y", "2a", 0, 0, 0], ["Y", "4d", 0, 0.1943, 0.3654], ["Mg", "4e", 0.5, 0.1236, 0.7015], ["Ag", "2b", 0.5, 0, 0.3197], ["Au", "2a", 0, 0, 0.5924], ["Au", "4e", 0.5, 0.1728, 0.0651]], "relaxed_in": "r²SCAN", "starting_structure": "a guess, made by putting other elements into another crystal's structure, and relaxing or resizing it with learned potentials"}, "ground_state": {"method": "r²SCAN", "program": "dft", "energy_above_hull_meV_per_atom": 0, "magnetic_order": "none"}, "notes_on_the_results": {"notes": ["The free electrons' plasma energy is 4.04 eV (4.8 along a, 3.7 along b and 3.5 along c). The plasmon is given for light polarised along a, where the crystal conducts best. That polarisation's ε₁ first rises through zero at 4.01 eV, but with an ε₂ of 4.3 that is too damped to count as a plasmon. With such a loss a zero counts only if its width is under a fifth of its energy, and this one's width is 2.10 eV. The lowest zero that is sharp, or has little loss, is the plasmon at 11.74 eV.", "Up to 8 eV, the mean ε₂ of the transitions between bands has a local peak of 6.4 at 5.2 eV. For light polarised along a, the ε₂ of the transitions between bands is already over 1 at 0.3 eV, the lowest energy that is looked at, so no onset is given. A clear window, in which it stays under 1 just above the plasmon, is looked for only where the plasmon lies under 5 eV.", "At 633 nm, depending on the polarisation, it reflects 63% along a, 61% along b and 55% along c, a contrast of 8 points.", "Between 0.5 and 5 eV, a small sphere of it in water absorbs with its most prominent peak at 3.83 eV, where its cross-section for each volume is 74 μm² per μm³ and ε is −1.6 + 4.1i for the polarisation that absorbs most. The sphere's plasmon needs ε₁ near −3.5 and a small ε₂.", "From 5.31 eV to 5.56 eV, ε₁ is negative for one polarisation and positive for another. But to count as hyperbolic it has to be larger in size than ε₂ in both, and no such range is 0.05 eV wide. Within that stretch it comes nearest at 5.47 eV, where ε is −0.35 + 6.4i along a, −0.07 + 6.0i along b and 0.32 + 5.9i along c."]}, "run_times": {"this_property": ["r²SCAN single point with independent-particle optics (9 atoms, 324 k-points, 72 empty bands, k·p interpolation between the k-points): 31 min on 4 vCPUs (AMD EPYC)."]}}